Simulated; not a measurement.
{"formula": "TiV", "space_group": "P2_1/m", "property": "orbital make-up of the electronic states", "method": {"name": "r²SCAN, with Löwdin's projections of the states", "program": "our DFT code", "known_error": "In our tests on 61 crystals, our DFT code and VASP agreed within 0.05 eV on a centre and 1 point on a share nine times in ten, but another choice of orbitals often changes a share by 10 to 60% of itself, and typically moves a centre by 0.1 eV, or by 0.3 for an early metal's d and 0.7 for a metal's p."}, "notes": ["Our DFT code projects the states on free atoms' orbitals, made orthogonal by Löwdin's method, and our own script averages over energy, so counts and shares are approximate.", "A shell's centre is the mean energy of the middle 80% of its filled states, over all its element's atoms, and its marks are the means around their 10% and 90% points. Its count includes its share of the bonds, so a formally empty shell has one too.", "Energies are from the Fermi level, and states are counted down to −17 eV. A shell may have gaps between its marks, so its centre is a mean and needn't be a level. Weight in a distant band can pull a mark far out, and the centre too.", "Densities of states are of both spins, and are converged to about 5%, except beside narrow peaks and in dips. Those at the Fermi level are averaged over about 0.1 eV, so beside a steep edge they take in its tail.", "The rest of the states lies in shells that aren't named, such as most elements' outer s, or in no orbital, as between the atoms. Most metals' empty p shells aren't projected on, so their neighbours' counts and shares take in part of that weight.", "The remaining notes are on the crystal's structure and ground state.", "r²SCAN's large moments on V made several metals' volumes over 5% too large in our tests."], "caution": "The crystal's structure or ground state is in some doubt; see the notes after the results.", "structure": {"cell": {"a": 6.914, "b": 4.491, "c": 6.31, "beta": 103.6}, "sites": [["Ti", "2e", 0.0132, 0.25, 0.1329], ["Ti", "2e", 0.0019, 0.25, 0.6165], ["Ti", "2e", 0.6674, 0.25, 0.794], ["V", "2e", 0.3436, 0.25, 0.9512], ["V", "2e", 0.347, 0.25, 0.4633], ["V", "2e", 0.6661, 0.25, 0.2875]], "relaxed_in": "r²SCAN", "starting_structure": "a calculated one from the Open Quantum Materials Database"}, "values": {"filled_shells": {"Ti 3d": {"electrons_per_atom": 3.0, "centre_eV": -1.31, "lower_mark_eV": -2.7, "upper_mark_eV": -0.3}, "V 3d": {"electrons_per_atom": 3.9, "centre_eV": -1.56, "lower_mark_eV": -2.7, "upper_mark_eV": -0.5}}, "states_at_the_fermi_level_per_eV_per_atom": 1.07, "mean_states_per_eV_per_atom_in_ranges_from_the_fermi_level": {"−1.5 to 0 eV": 1.41, "−0.3 to 0 eV": 1.03, "0 to 0.3 eV": 1.16, "0 to 1.5 eV": 1.06}, "shares_at_the_fermi_level_percent": {"Ti 3d": 47, "V 3d": 36, "the rest": 16}, "states_at_the_fermi_level_per_eV_per_atom_of_its_element": {"Ti 3d": 1.0, "V 3d": 0.78}}, "ground_state": {"method": "r²SCAN", "program": "our DFT code", "energy_above_hull_meV_per_atom": 50, "magnetic_order": "antiferromagnetic"}, "notes_on_the_results": {"notes": ["Within 1.5 eV of the Fermi level the density of states, per eV and atom and averaged over about 0.1 eV, is highest (1.76) at the lower end of that range. Within 1.5 eV of the Fermi level it is lowest (0.60) at +1.15 eV.", "The remaining notes are on the crystal's structure and ground state.", "Only some starts reach its moments, and DFT often gives such a metal moments that the real one lacks, so this one's may not be real."]}, "run_times": {"this_property": ["Our DFT code, r²SCAN single point with density of states (12 atoms, 288 k-points, 1,650-point k-mesh for the density of states, spin-polarised): 2.6 min on 16 vCPUs (AMD EPYC)."]}}